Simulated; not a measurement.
{"formula": "Cs3Na2Br5", "space_group": "Immm", "property": "band gap", "method": {"name": "HSE06, without phonons or spin–orbit coupling, but for the values that name the coupling", "program": "dft"}, "notes": ["The change that spin–orbit coupling makes to the gap is from HSE06 made self-consistent with it."], "structure": {"cell": {"a": 4.402, "b": 5.913, "c": 27.177}, "sites": [["Cs", "2a", 0, 0, 0], ["Cs", "4j", 0.5, 0, 0.3888], ["Na", "4j", 0.5, 0, 0.2146], ["Br", "2c", 0.5, 0.5, 0], ["Br", "4i", 0, 0, 0.2816], ["Br", "4j", 0.5, 0, 0.1101]], "relaxed_in": "r²SCAN+rVV10", "starting_structure": "a calculated one, made by putting other elements into a structure from the Materials Project or the Crystallography Open Database and relaxing it with the learned potential PET-OMat"}, "values": {"band_gap_eV": 5.38, "gap_type": "direct", "valence_top_at": "Γ", "conduction_bottom_at": "Γ", "least_direct_gap_eV": 5.38, "band_gap_with_spin_orbit_eV": 5.22, "least_direct_gap_with_spin_orbit_eV": 5.22}, "ground_state": {"method": "r²SCAN+rVV10", "program": "dft", "energy_above_hull_meV_per_atom": 23, "band_gap_eV": 4.78, "magnetic_order": "none"}, "notes_on_the_results": {"on_the_method": {"known_error": "In our tests on ten ionic halides to which it gave 4 to 6 eV, HSE06 was 1.1 to 2.6 eV narrower than the measured band gap."}}, "run_times": {"this_property": ["HSE06 single point with band energies, 2 runs (10 atoms, bands at 5 k-points): 10 s (15 k-points) and 14 s (25 k-points) on 16 vCPUs (Intel Xeon).", "r²SCAN+SOC single point with band energies (10 atoms, 25 k-points, with a search for the band edges over many further k-points): 10 s on 16 vCPUs (Intel Xeon).", "HSE06+SOC single point (10 atoms, 15 k-points): 37 s on 16 vCPUs (Intel Xeon).", "r²SCAN single point, 2 runs (10 atoms): 7 s (25 k-points) and 18 s (144 k-points) on 4 vCPUs (Intel Xeon).", "r²SCAN single point with band energies, 2 runs (10 atoms, 25 k-points): 6 s (bands at 4 k-points) and 29 s (bands at 50 k-points) on 4 vCPUs (Intel Xeon).", "Together these used 23 vCPU-minutes."]}}